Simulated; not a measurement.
{"material": "amorphous Al₀.₆Ta₀.₄O₁.₉ on monolayer WSe₂", "family": "amorphous insulators on monolayer channels", "design": {"channel": "WSe2", "host": "Al", "guest": "Ta", "share": 0.4, "nitrogen": 0}, "what": "one cell of amorphous Al₀.₆Ta₀.₄O₁.₉", "formula": "Al23Ta15O72", "method": "Quenched from the melt with the learned potential PET-MAD, which also gave the vibrations, and relaxed with its cell in r²SCAN (our DFT code). The gap with vibrations is from one snapshot, so its difference from the gap at rest is noisy. A gap is at Γ. It passes over one filled level for every 20 anions, and up to as many empty ones that are spread over fewer than ten atoms. The optical permittivity is from r²SCAN in VASP.", "check_against_measurements": {"summary": "This method failed its check, against 20 barriers for holes by photoemission on MoS₂ and WS₂ of one or more layers. A change of insulator was 1.31 eV off (root mean square), where 0.5 was allowed and predicting no change gives 1.28. The values were 1.0 eV off, and the worst, one each of TiO₂ and ZnO, 2.5 eV. Three changes of channel on silica were 0.95 eV off, against 0.57. Six conduction edges by internal photoemission were from 0.4 eV too low to 1.4 eV too high. These figures are from before hydrogen was tethered to the anions in the melt. The channel's gap, which the barrier for electrons subtracts, is unchecked, as are the density, the permittivity and the bonds.", "properties": {}}, "caveats": ["By our own rule, a cell is partly crystallised if its cations' strongest Bragg peak is over half a perfect crystal's. Glassy ones have 0.15 to 0.4 of it, and some lie between.", "The hybrid's gaps of these glasses can miss those of real films by about 2 eV either way. Silica's is 9.9 eV against a measured 8.9 (Afanas'ev and Stesmans, 2000)."], "quench_ps": 13.8, "partly_crystallised": false, "density_g_cm3": 5.132, "optical_permittivity_zz": 3.218, "gap_ev": {"r2scan": 4.241, "hse06": 5.399, "dielectric_dependent_pbe0": 6.757, "dielectric_dependent_pbe0_with_vibrations": 6.379}, "cations": {"Al": {"anions_around": 4.478, "median_bond_angstrom": 1.797}, "Ta": {"anions_around": 5.8, "median_bond_angstrom": 1.962}}, "largest_force_left_ev_angstrom": 0.028, "structure_from_learned_potential": {"lattice_angstrom": [[11.415, 0.0, 0.0], [0.0, 11.415, 0.0], [0.0, 0.0, 11.415]], "sites_fractional": [["Al", 0.9569, 0.257, 0.1943], ["O", 0.8655, 0.1969, 0.3063], ["O", 0.278, 0.6821, 0.1108], ["Ta", 0.5677, 0.3547, 0.5061], ["O", 0.7069, 0.4559, 0.5163], ["Ta", 0.6013, 0.9348, 0.4306], ["O", 0.3424, 0.632, 0.6862], ["O", 0.5669, 0.3162, 0.104], ["O", 0.9482, 0.8617, 0.0381], ["O", 0.4468, 0.2093, 0.2405], ["O", 0.9823, 0.8011, 0.4539], ["O", 0.5225, 0.5573, 0.8434], ["O", 0.1146, 0.8028, 0.1729], ["Ta", 0.1942, 0.3891, 0.8766], ["O", 0.1409, 0.4523, 0.7392], ["Al", 0.745, 0.0201, 0.9201], ["O", 0.097, 0.2499, 0.9205], ["Ta", 0.3515, 0.9982, 0.7702], ["O", 0.3489, 0.3681, 0.8448], ["O", 0.071, 0.9853, 0.325], ["Ta", 0.9218, 0.9371, 0.3933], ["O", 0.8761, 0.2926, 0.0662], ["O", 0.7162, 0.0318, 0.7571], ["Ta", 0.7032, 0.2817, 0.9838], ["O", 0.1486, 0.5893, 0.3049], ["Al", 0.491, 0.4107, 0.8017], ["O", 0.7728, 0.8462, 0.3728], ["Al", 0.9391, 0.2217, 0.9429], ["O", 0.6193, 0.6801, 0.0055], ["Ta", 0.4631, 0.7155, 0.761], ["O", 0.4269, 0.2535, 0.4884], ["O", 0.2901, 0.2734, 0.0647], ["O", 0.6515, 0.0375, 0.3022], ["Al", 0.2721, 0.5079, 0.3616], ["Al", 0.956, 0.6987, 0.5715], ["O", 0.8869, 0.5439, 0.3308], ["Al", 0.802, 0.7936, 0.0268], ["Al", 0.6213, 0.165, 0.7531], ["O", 0.4801, 0.0228, 0.4807], ["O", 0.636, 0.6134, 0.3157], ["O", 0.427, 0.4955, 0.0898], ["O", 0.3154, 0.3778, 0.2889], ["Al", 0.8682, 0.4845, 0.4824], ["O", 0.6512, 0.2746, 0.3669], ["O", 0.6747, 0.9043, 0.5725], ["Ta", 0.7963, 0.2096, 0.4527], ["Al", 0.9715, 0.9435, 0.8995], ["O", 0.2762, 0.0637, 0.6432], ["O", 0.8189, 0.2697, 0.8603], ["O", 0.9975, 0.5433, 0.5472], ["Al", 0.6866, 0.589, 0.6], ["Al", 0.349, 0.2396, 0.3526], ["O", 0.6684, 0.2237, 0.5888], ["Al", 0.4114, 0.3466, 0.1426], ["O", 0.5276, 0.7996, 0.4017], ["O", 0.2594, 0.5079, 0.5192], ["Al", 0.4966, 0.6818, 0.3133], ["O", 0.0469, 0.143, 0.1293], ["O", 0.4808, 0.4773, 0.4404], ["O", 0.8864, 0.9716, 0.2238], ["O", 0.1064, 0.9917, 0.9851], ["Ta", 0.4595, 0.6497, 0.0457], ["Al", 0.2323, 0.9952, 0.3251], ["O", 0.7169, 0.9301, 0.0554], ["O", 0.2582, 0.8671, 0.774], ["O", 0.0373, 0.3703, 0.248], ["O", 0.8897, 0.3289, 0.4981], ["O", 0.3095, 0.079, 0.9135], ["Ta", 0.2079, 0.1335, 0.0366], ["Al", 0.0215, 0.5177, 0.2483], ["O", 0.8135, 0.881, 0.8754], ["O", 0.0047, 0.592, 0.1145], ["O", 0.4737, 0.8818, 0.7342], ["O", 0.3964, 0.7316, 0.912], ["O", 0.4773, 0.1192, 0.7043], ["Al", 0.3936, 0.1194, 0.5601], ["O", 0.026, 0.9213, 0.7634], ["Al", 0.7424, 0.0184, 0.1767], ["Al", 0.4119, 0.5425, 0.5731], ["O", 0.7469, 0.5446, 0.7316], ["Al", 0.1408, 0.5504, 0.6165], ["O", 0.6366, 0.1306, 0.9226], ["Al", 0.1202, 0.805, 0.7602], ["O", 0.4863, 0.7415, 0.1743], ["O", 0.7114, 0.1608, 0.1295], ["O", 0.8611, 0.0542, 0.4931], ["O", 0.2742, 0.118, 0.4038], ["Ta", 0.74, 0.8638, 0.7196], ["O", 0.1014, 0.73, 0.8964], ["O", 0.8351, 0.6676, 0.9394], ["Ta", 0.0454, 0.9537, 0.1412], ["O", 0.8658, 0.7835, 0.6651], ["O", 0.7106, 0.4502, 0.9764], ["O", 0.098, 0.6991, 0.6495], ["O", 0.1795, 0.5122, 0.9774], ["Ta", 0.7077, 0.5853, 0.8877], ["O", 0.8943, 0.0736, 0.9404], ["O", 0.4857, 0.4164, 0.6474], ["Al", 0.2406, 0.7267, 0.2651], ["O", 0.2762, 0.8542, 0.3381], ["O", 0.3555, 0.6338, 0.3347], ["Al", 0.5998, 0.2142, 0.2244], ["O", 0.8031, 0.7278, 0.1718], ["O", 0.643, 0.7438, 0.7805], ["O", 0.2332, 0.0331, 0.1674], ["Ta", 0.1268, 0.6658, 0.0397], ["O", 0.5977, 0.3085, 0.8292], ["O", 0.8049, 0.6438, 0.507], ["Ta", 0.7795, 0.6797, 0.3206], ["O", 0.5407, 0.6403, 0.6043]]}, "structure_after_r2scan": {"lattice_angstrom": [[11.01, -0.026, 0.259], [-0.026, 11.362, 0.021], [0.259, 0.021, 11.612]], "sites_fractional": [["Al", 0.9548, 0.2549, 0.1761], ["O", 0.8719, 0.2036, 0.3019], ["O", 0.2739, 0.6758, 0.1082], ["Ta", 0.5638, 0.3514, 0.5212], ["O", 0.6932, 0.4666, 0.5254], ["Ta", 0.5986, 0.9187, 0.4304], ["O", 0.3241, 0.6084, 0.7118], ["O", 0.5724, 0.3286, 0.1145], ["O", 0.9434, 0.8541, 0.0297], ["O", 0.4447, 0.2199, 0.248], ["O", 0.9959, 0.8185, 0.4624], ["O", 0.5181, 0.5564, 0.8597], ["O", 0.1126, 0.8053, 0.1714], ["Ta", 0.1756, 0.395, 0.8709], ["O", 0.1158, 0.4503, 0.7375], ["Al", 0.7451, 0.0107, 0.9277], ["O", 0.0951, 0.2455, 0.911], ["Ta", 0.3961, 0.0161, 0.7702], ["O", 0.3355, 0.3658, 0.8462], ["O", 0.0749, 0.987, 0.3076], ["Ta", 0.925, 0.9433, 0.3939], ["O", 0.8751, 0.2746, 0.0432], ["O", 0.7364, 0.0402, 0.7621], ["Ta", 0.698, 0.2825, 0.9964], ["O", 0.1366, 0.5912, 0.3075], ["Al", 0.4847, 0.4117, 0.8135], ["O", 0.7803, 0.8517, 0.3771], ["Al", 0.9343, 0.2087, 0.9124], ["O", 0.632, 0.6913, 0.995], ["Ta", 0.4455, 0.7197, 0.7602], ["O", 0.4238, 0.2326, 0.4915], ["O", 0.2943, 0.2736, 0.0692], ["O", 0.6421, 0.0321, 0.3149], ["Al", 0.2578, 0.511, 0.3707], ["Al", 0.9516, 0.7178, 0.5765], ["O", 0.8779, 0.5538, 0.3371], ["Al", 0.7796, 0.7825, 0.0251], ["Al", 0.6676, 0.1874, 0.7684], ["O", 0.4494, 0.9761, 0.4784], ["O", 0.6298, 0.5737, 0.2937], ["O", 0.425, 0.4963, 0.0937], ["O", 0.2978, 0.3794, 0.2976], ["Al", 0.8567, 0.5015, 0.4896], ["O", 0.6536, 0.2778, 0.3766], ["O", 0.6687, 0.9291, 0.5688], ["Ta", 0.8079, 0.2203, 0.4521], ["Al", 0.9991, 0.9336, 0.8976], ["O", 0.2947, 0.0674, 0.656], ["O", 0.8108, 0.2549, 0.8356], ["O", 0.9849, 0.5602, 0.5551], ["Al", 0.6741, 0.6064, 0.6191], ["Al", 0.343, 0.2478, 0.3612], ["O", 0.6827, 0.2339, 0.5946], ["Al", 0.4039, 0.3516, 0.1509], ["O", 0.5771, 0.7612, 0.3863], ["O", 0.2446, 0.5115, 0.5251], ["Al", 0.4986, 0.661, 0.3004], ["O", 0.0543, 0.1383, 0.1261], ["O", 0.4633, 0.4616, 0.4536], ["O", 0.8811, 0.975, 0.2223], ["O", 0.1194, 0.9848, 0.9877], ["Ta", 0.4621, 0.6476, 0.0392], ["Al", 0.2379, 0.9908, 0.306], ["O", 0.7105, 0.9321, 0.0657], ["O", 0.3148, 0.8413, 0.7338], ["O", 0.0259, 0.3793, 0.2156], ["O", 0.8974, 0.3472, 0.4875], ["O", 0.3269, 0.0731, 0.9125], ["Ta", 0.2199, 0.1313, 0.0356], ["Al", 0.0094, 0.5246, 0.2426], ["O", 0.7719, 0.8637, 0.8796], ["O", 0.9936, 0.6064, 0.1163], ["O", 0.5228, 0.892, 0.7624], ["O", 0.3958, 0.7375, 0.9176], ["O", 0.5136, 0.1253, 0.7383], ["Al", 0.3567, 0.0919, 0.5208], ["O", 0.0622, 0.9284, 0.7625], ["Al", 0.7321, 0.0174, 0.1843], ["Al", 0.3957, 0.5332, 0.5866], ["O", 0.7548, 0.5309, 0.7269], ["Al", 0.126, 0.5571, 0.6254], ["O", 0.646, 0.1311, 0.9394], ["Al", 0.1552, 0.808, 0.7503], ["O", 0.49, 0.7337, 0.1691], ["O", 0.7084, 0.164, 0.1456], ["O", 0.8781, 0.0681, 0.4923], ["O", 0.2651, 0.1125, 0.3978], ["Ta", 0.7179, 0.8768, 0.7227], ["O", 0.1235, 0.7481, 0.892], ["O", 0.8483, 0.6624, 0.9306], ["Ta", 0.0369, 0.9504, 0.1357], ["O", 0.8581, 0.809, 0.6641], ["O", 0.7281, 0.4497, 0.9744], ["O", 0.098, 0.7085, 0.6513], ["O", 0.1636, 0.5189, 0.9713], ["Ta", 0.7187, 0.5806, 0.8792], ["O", 0.9035, 0.0577, 0.9298], ["O", 0.4791, 0.4108, 0.6612], ["Al", 0.2369, 0.7229, 0.2601], ["O", 0.2841, 0.8513, 0.325], ["O", 0.3504, 0.6301, 0.3329], ["Al", 0.6021, 0.2312, 0.2379], ["O", 0.7854, 0.7303, 0.1781], ["O", 0.6409, 0.7166, 0.7464], ["O", 0.2603, 0.0383, 0.1597], ["Ta", 0.1218, 0.6756, 0.0347], ["O", 0.5947, 0.3143, 0.8507], ["O", 0.7894, 0.6589, 0.5117], ["Ta", 0.7542, 0.6778, 0.3238], ["O", 0.5158, 0.6404, 0.6023]]}, "run_times": ["r²SCAN and HSE06 on the channel in our DFT code, 2 runs (3 to 12 atoms): 24 to 45 s each on 16 vCPUs (AMD EPYC, Intel Xeon).", "melt, quench and vibrations of the glass with PET-MAD, 6 runs (110 atoms): 2,132 to 2,252 s each on 4 vCPUs (AMD EPYC).", "r²SCAN relaxation of the glass in our DFT code, 6 runs (110 atoms): 205 to 323 s each on 16 vCPUs (AMD EPYC, Intel Xeon).", "levels of the glass in our DFT code, once with HSE06 and twice with dielectric-dependent PBE0, 6 runs (110 atoms): 183 to 778 s each on 16 vCPUs (AMD EPYC, Intel Xeon).", "melt and quench of the film with PET-MAD, 16 runs (140 atoms): 968 to 2,696 s each on 4 vCPUs (AMD EPYC, Intel Xeon).", "relaxation of the sheet on the film with PET-MAD and D3, 16 runs (176 atoms): 265 to 704 s each on 4 vCPUs (AMD EPYC, Intel Xeon).", "r²SCAN+rVV10 relaxation of the stack in our DFT code, 16 runs (176 atoms): 73 to 151 s each on 16 vCPUs (AMD EPYC, Intel Xeon)."]}